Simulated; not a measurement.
{"formula": "Dy2OS2", "space_group": "P2_1/c", "property": "infrared spectrum", "method": {"name": "r²SCAN, from the harmonic vibrations at Γ and the Born charges", "program": "our DFT code", "known_error": "In our tests of r²SCAN on 200 measured infrared and Raman lines of 41 crystals, half of the frequencies were within 1.6% and nine in ten within 7%, soft ones worst, but no intensity was compared with a measurement; none of those tests used our PAW files with 4f in the core."}, "notes": ["By symmetry, the optical modes are 15Ag + 15Bg, seen in Raman spectra alone; and 14Au + 13Bu, seen in infrared spectra alone.", "Only a few kinds of bond are examined in naming a mode's motion, so it may also stretch others.", "The lines are at their harmonic, transverse frequencies. Stability away from Γ wasn't calculated. Intensities are areas, averaged over directions and for a mole of the formula as it's written. A relative one has the largest as 100, and is null where symmetry forbids the line. Brackets give the direction of the field that is absorbed. Only the main shares of the kinetic energy are given.", "The remaining notes are on the crystal's structure and ground state.", "Dy is calculated as trivalent, with its 4f electrons held in the core, so their moment and levels are left out. Its PAW file is pslibrary's, regenerated with an added f projector that was set by agreement with VASP.", "The gap in r²SCAN is usually too narrow, but the 4f levels that are left out, above all Pr's and Tb's, can really lie inside a wide gap, and make the real one narrower still."], "caution": "Some of these results are doubtful; see the notes after them.", "structure": {"cell": {"a": 8.256, "b": 6.879, "c": 6.849, "beta": 99.44}, "sites": [["Dy", "4e", 0.0763, 0.1434, 0.3218], ["Dy", "4e", 0.3613, 0.5539, 0.2497], ["O", "4e", 0.1166, 0.0871, 0.6498], ["S", "4e", 0.1801, 0.6344, 0.5754], ["S", "4e", 0.4236, 0.2229, 0.4697]], "relaxed_in": "r²SCAN", "starting_structure": "a measured one from the Crystallography Open Database"}, "values": {"infrared_active_lines": 27, "strongest_line_cm-1": 438, "its_intensity_km_per_mol": 399, "total_intensity_km_per_mol": 3235, "highest_polar_longitudinal_frequency_cm-1": 501, "lines": [{"frequency_cm-1": 66, "symmetry": "Ag", "relative_intensity": null, "raman_active": true, "kinetic_energy": "Dy 86%"}, {"frequency_cm-1": 67, "symmetry": "Au (∥ b)", "relative_intensity": 0, "raman_active": false, "kinetic_energy": "Dy 87%"}, {"frequency_cm-1": 81, "symmetry": "Bg", "relative_intensity": null, "raman_active": true, "kinetic_energy": "Dy 96%"}, {"frequency_cm-1": 81, "symmetry": "Ag", "relative_intensity": null, "raman_active": true, "kinetic_energy": "Dy 97%"}, {"frequency_cm-1": 83, "symmetry": "Bu (⊥ b)", "relative_intensity": 1, "raman_active": false, "kinetic_energy": "Dy 91%"}, {"frequency_cm-1": 96, "symmetry": "Bg", "relative_intensity": null, "raman_active": true, "kinetic_energy": "Dy 96%"}, {"frequency_cm-1": 97, "symmetry": "Au (∥ b)", "relative_intensity": 0, "raman_active": false, "kinetic_energy": "Dy 97%"}, {"frequency_cm-1": 101, "symmetry": "Ag", "relative_intensity": null, "raman_active": true, "kinetic_energy": "Dy 91%"}, {"frequency_cm-1": 104, "symmetry": "Au (∥ b)", "relative_intensity": 1, "raman_active": false, "kinetic_energy": "Dy 92%"}, {"frequency_cm-1": 109, "symmetry": "Bg", "relative_intensity": null, "raman_active": true, "kinetic_energy": "Dy 94%"}, {"frequency_cm-1": 113, "symmetry": "Au (∥ b)", "relative_intensity": 0, "raman_active": false, "kinetic_energy": "Dy 98%"}, {"frequency_cm-1": 119, "symmetry": "Ag", "relative_intensity": null, "raman_active": true, "kinetic_energy": "Dy 93%"}, {"frequency_cm-1": 123, "symmetry": "Ag", "relative_intensity": null, "raman_active": true, "kinetic_energy": "Dy 97%"}, {"frequency_cm-1": 126, "symmetry": "Bu (⊥ b)", "relative_intensity": 0, "raman_active": false, "kinetic_energy": "Dy 94%"}, {"frequency_cm-1": 131, "symmetry": "Bg", "relative_intensity": null, "raman_active": true, "kinetic_energy": "Dy 97%"}, {"frequency_cm-1": 142, "symmetry": "Bu (⊥ b)", "relative_intensity": 33, "raman_active": false, "kinetic_energy": "Dy 58%, S 41%"}, {"frequency_cm-1": 143, "symmetry": "Ag", "relative_intensity": null, "raman_active": true, "kinetic_energy": "Dy 89%"}, {"frequency_cm-1": 154, "symmetry": "Bg", "relative_intensity": null, "raman_active": true, "kinetic_energy": "Dy 90%"}, {"frequency_cm-1": 157, "symmetry": "Bu (⊥ b)", "relative_intensity": 49, "raman_active": false, "kinetic_energy": "S 50%, Dy 49%"}, {"frequency_cm-1": 159, "symmetry": "Au (∥ b)", "relative_intensity": 0, "raman_active": false, "kinetic_energy": "Dy 97%"}, {"frequency_cm-1": 175, "symmetry": "Bu (⊥ b)", "relative_intensity": 7, "raman_active": false, "kinetic_energy": "Dy 90%"}, {"frequency_cm-1": 178, "symmetry": "Ag", "relative_intensity": null, "raman_active": true, "kinetic_energy": "S 76%, Dy 24%"}, {"frequency_cm-1": 182, "symmetry": "Au (∥ b)", "relative_intensity": 1, "raman_active": false, "kinetic_energy": "S 88%"}, {"frequency_cm-1": 191, "symmetry": "Bu (⊥ b)", "relative_intensity": 81, "raman_active": false, "kinetic_energy": "S 83%"}, {"frequency_cm-1": 191, "symmetry": "Ag", "relative_intensity": null, "raman_active": true, "kinetic_energy": "S 96%"}, {"frequency_cm-1": 193, "symmetry": "Bg", "relative_intensity": null, "raman_active": true, "kinetic_energy": "S 70%, Dy 29%"}, {"frequency_cm-1": 204, "symmetry": "Au (∥ b)", "relative_intensity": 92, "raman_active": false, "kinetic_energy": "S 87%"}, {"frequency_cm-1": 205, "symmetry": "Bg", "relative_intensity": null, "raman_active": true, "kinetic_energy": "S 53%, Dy 47%"}, {"frequency_cm-1": 210, "symmetry": "Bu (⊥ b)", "relative_intensity": 67, "raman_active": false, "kinetic_energy": "S 87%"}, {"frequency_cm-1": 220, "symmetry": "Au (∥ b)", "relative_intensity": 71, "raman_active": false, "kinetic_energy": "S 88%"}, {"frequency_cm-1": 222, "symmetry": "Bg", "relative_intensity": null, "raman_active": true, "kinetic_energy": "S 70%, Dy 27%"}, {"frequency_cm-1": 225, "symmetry": "Ag", "relative_intensity": null, "raman_active": true, "kinetic_energy": "S 92%"}, {"frequency_cm-1": 231, "symmetry": "Bu (⊥ b)", "relative_intensity": 28, "raman_active": false, "kinetic_energy": "S 85%"}, {"frequency_cm-1": 237, "symmetry": "Au (∥ b)", "relative_intensity": 3, "raman_active": false, "kinetic_energy": "S 93%"}, {"frequency_cm-1": 240, "symmetry": "Ag", "relative_intensity": null, "raman_active": true, "kinetic_energy": "S 96%"}, {"frequency_cm-1": 242, "symmetry": "Bu (⊥ b)", "relative_intensity": 47, "raman_active": false, "kinetic_energy": "S 91%"}, {"frequency_cm-1": 242, "symmetry": "Bg", "relative_intensity": null, "raman_active": true, "kinetic_energy": "S 86%"}, {"frequency_cm-1": 262, "symmetry": "Au (∥ b)", "relative_intensity": 0, "raman_active": false, "kinetic_energy": "S 92%"}, {"frequency_cm-1": 269, "symmetry": "Bg", "relative_intensity": null, "raman_active": true, "kinetic_energy": "S 93%"}, {"frequency_cm-1": 279, "symmetry": "Bu (⊥ b)", "relative_intensity": 8, "raman_active": false, "kinetic_energy": "S 89%"}, {"frequency_cm-1": 282, "symmetry": "Bg", "relative_intensity": null, "raman_active": true, "kinetic_energy": "S 91%"}, {"frequency_cm-1": 283, "symmetry": "Ag", "relative_intensity": null, "raman_active": true, "kinetic_energy": "S 90%"}, {"frequency_cm-1": 286, "symmetry": "Ag", "relative_intensity": null, "raman_active": true, "kinetic_energy": "S 96%"}, {"frequency_cm-1": 305, "symmetry": "Au (∥ b)", "relative_intensity": 11, "raman_active": false, "kinetic_energy": "S 86%"}, {"frequency_cm-1": 311, "symmetry": "Bg", "relative_intensity": null, "raman_active": true, "kinetic_energy": "S 92%"}, {"frequency_cm-1": 387, "symmetry": "Au (∥ b)", "relative_intensity": 51, "raman_active": false, "kinetic_energy": "O 86%", "motion": "stretches Dy–O"}, {"frequency_cm-1": 392, "symmetry": "Bg", "relative_intensity": null, "raman_active": true, "kinetic_energy": "O 88%", "motion": "stretches Dy–O"}, {"frequency_cm-1": 392, "symmetry": "Ag", "relative_intensity": null, "raman_active": true, "kinetic_energy": "O 96%", "motion": "stretches Dy–O"}, {"frequency_cm-1": 396, "symmetry": "Bu (⊥ b)", "relative_intensity": 94, "raman_active": false, "kinetic_energy": "O 90%", "motion": "stretches Dy–O"}, {"frequency_cm-1": 418, "symmetry": "Ag", "relative_intensity": null, "raman_active": true, "kinetic_energy": "O 91%", "motion": "stretches Dy–O"}, {"frequency_cm-1": 427, "symmetry": "Au (∥ b)", "relative_intensity": 38, "raman_active": false, "kinetic_energy": "O 87%", "motion": "stretches Dy–O"}, {"frequency_cm-1": 429, "symmetry": "Bg", "relative_intensity": null, "raman_active": true, "kinetic_energy": "O 88%", "motion": "stretches Dy–O"}, {"frequency_cm-1": 438, "symmetry": "Bu (⊥ b)", "relative_intensity": 100, "raman_active": false, "kinetic_energy": "O 90%", "motion": "stretches Dy–O"}, {"frequency_cm-1": 469, "symmetry": "Bu (⊥ b)", "relative_intensity": 12, "raman_active": false, "kinetic_energy": "O 93%", "motion": "stretches Dy–O"}, {"frequency_cm-1": 470, "symmetry": "Au (∥ b)", "relative_intensity": 13, "raman_active": false, "kinetic_energy": "O 93%", "motion": "stretches Dy–O"}, {"frequency_cm-1": 481, "symmetry": "Ag", "relative_intensity": null, "raman_active": true, "kinetic_energy": "O 95%", "motion": "stretches Dy–O"}, {"frequency_cm-1": 528, "symmetry": "Bg", "relative_intensity": null, "raman_active": true, "kinetic_energy": "O 98%", "motion": "stretches Dy–O"}]}, "ground_state": {"method": "r²SCAN", "program": "our DFT code", "energy_above_hull_meV_per_atom": 9, "magnetic_order_without_4f_moments": "none"}, "notes_on_the_results": {"notes": ["The second strongest line, at 396 cm⁻¹, is 94% as strong as the strongest, so a small error could make them change places.", "The Born charges, as means over directions and each element's atoms, are 3.92 for Dy, −2.90 for O and −2.47 for S."]}, "run_times": {"this_property": ["Our DFT code, r²SCAN DFPT Γ-point phonons, permittivity and Born charges with their ground state (20 atoms, 30 k-points, 288-point k-mesh for the field's response in a reduced basis): 11 min on 16 vCPUs (AMD EPYC)."]}}